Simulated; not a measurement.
{"material": "amorphous Sb₃₉Ge₂₈Se₃₃", "family": "infrared chalcogenide glasses", "design": {"base": "Sb", "second": "Ge", "second_percent": 28, "third": "Se", "third_percent": 33, "fourth": null, "fourth_percent": 0}, "nominal_atomic_percent": {"Ge": 28.0, "Sb": 39.0, "Se": 33.0}, "method": "One cell of this glass, which learned potentials quenched from the melt and DFT then relaxed. One cell's values scatter about the glass's. The melts were cooled under a load, which was chosen to bring six trial glasses near their measured densities. So fast a quench leaves more disorder than a real glass has, and the composition may really crystallise or unmix. VASP then calculated the cells in r²SCAN+rVV10 at one k-point, without spin. A cell counts as relaxed if no force is over 0.15 eV/Å. A learned potential proposes how the ions follow a strain or a field, and directions in which it slides are pinned. That can leave one cell's modulus a fifth too high. The moduli are Voigt's averages, an upper bound. Neighbours are counted within 0.4 Å of the sum of their covalent radii but not across four-membered rings, and their means are over the atoms. The mean bond length averages each kind of bond's median. The formation energy is from the elements' crystals and molecules, whose runs had their own cutoff and k-meshes, with no correction. The electrons' responses are plain r²SCAN's. The spectrum is of independent electrons on a finer mesh, with the empty bands raised by HSE06's shift. Tauc's line is fitted where α is 100,000 to 400,000 per cm. The index is at 1550 nm, from that spectrum alone. The index leaves out the defects' absorption, below the Tauc gap or under 0.25 eV in r²SCAN. A nearly gapless cell's index can be a fifth from the others'.", "check_against_measurements": {"summary": "Against measurements on chalcogenide films and glasses, this method's mean error, and its root-mean-square error in a change, were: density 3% low and 4% (32 cases, and 1 with no value); Young's modulus 14% low and 20% (32 cases); index 7% high and 11% (18 cases); dielectric constant κ 4% high and 24% (8 cases, and 2 with no value); Tauc gap 22% low and 29% (27 cases). Over amorphous materials of all sorts, they were 1% high and 2% for 50 bond lengths, and 1% high and 13% for 53 coordination numbers. Between like materials the Tauc gap did no better than predicting no change. There were too few cases to judge dielectric constant κ. No formation energy or thermal conductivity was compared.", "properties": {"density": {"bar": "met", "least_change_taken_as_resolved": "10%"}, "Young's modulus": {"bar": "missed, with an error in a change of 20%, against a bar of 13% and 44% for predicting no change", "least_change_taken_as_resolved": "22%"}, "refractive index": {"bar": "missed, with an error in a change of 11%, against a bar of 3.5% and 22% for predicting no change", "least_change_taken_as_resolved": "13%"}, "mean bond length": {"bar": "missed, with an error in a change of 2.7% among films, against a bar of 2% and 22% for predicting no change", "least_change_taken_as_resolved": "4%"}, "mean coordination number": {"bar": "missed, with an error in a change of 13% (15% among films), against a bar of 10% and 69% for predicting no change", "least_change_taken_as_resolved": "17%"}}, "failed": {"Tauc gap, between like materials": "an error in a change of 29%, against a bar of 9% and 24% for predicting no change"}}, "atoms_in_the_cell": {"Ge": 27, "Sb": 38, "Se": 32}, "density_g_per_cm3": 5.522, "youngs_modulus_gpa": 34.792, "mean_coordination": 3.155, "mean_bond_length_angstrom": 2.665, "formation_energy_ev_per_atom": -0.017, "bulk_modulus_gpa": 24.277, "shear_modulus_gpa": 13.794, "failures": [], "structure_from_the_learned_potential": {"cubic_cell_side_angstrom": 14.019, "positions_angstrom": {"Ge": [[0.05, 1.483, 10.637], [3.397, 13.499, 3.958], [2.401, 0.394, 10.669], [7.204, 13.111, 2.978], [9.648, 4.008, 12.06], [11.258, 10.685, 0.08], [13.557, 1.273, 7.218], [0.178, 0.798, 0.352], [5.816, 9.979, 13.998], [9.73, 8.698, 9.581], [13.671, 0.755, 3.839], [9.797, 6.943, 0.918], [10.45, 6.776, 6.157], [3.441, 3.142, 12.955], [3.109, 5.715, 1.912], [0.903, 5.98, 13.019], [0.166, 3.843, 9.705], [2.952, 10.953, 12.391], [8.481, 5.05, 13.998], [3.798, 4.363, 10.831], [8.644, 1.794, 11.786], [11.896, 3.699, 13.03], [2.244, 5.061, 9.082], [6.828, 6.331, 7.522], [9.206, 6.693, 8.287], [12.115, 9.483, 9.336], [8.742, 8.79, 2.307]], "Sb": [[9.397, 11.026, 6.331], [10.37, 4.653, 9.529], [5.937, 12.832, 6.74], [2.132, 7.851, 9.491], [4.945, 4.062, 0.935], [0.872, 9.235, 12.011], [5.621, 13.085, 12.935], [2.273, 6.654, 5.574], [6.167, 2.77, 4.774], [0.662, 4.636, 2.109], [5.107, 11.455, 3.429], [6.125, 13.679, 9.529], [0.141, 8.336, 0.649], [13.545, 11.145, 1.405], [10.395, 4.255, 5.218], [3.95, 0.851, 6.221], [9.228, 11.443, 1.828], [7.895, 0.452, 5.271], [11.657, 3.487, 1.801], [12.811, 8.12, 5.678], [9.137, 2.799, 7.707], [2.889, 8.372, 1.588], [11.227, 8.185, 13.067], [8.706, 8.507, 4.998], [8.907, 0.39, 9.481], [6.409, 4.714, 10.863], [1.56, 13.454, 7.025], [13.274, 11.385, 10.93], [5.925, 8.019, 5.63], [6.615, 0.819, 0.981], [8.744, 3.078, 1.84], [12.895, 5.588, 11.276], [5.337, 9.642, 8.004], [4.168, 1.807, 9.206], [6.403, 3.646, 7.543], [11.755, 9.091, 3.183], [6.144, 6.134, 13.373], [1.682, 2.618, 3.949]], "Se": [[7.686, 11.283, 13.4], [8.368, 10.478, 8.805], [13.515, 7.539, 8.823], [9.057, 0.688, 13.941], [3.083, 6.453, 12.165], [11.913, 10.443, 7.064], [6.258, 8.558, 1.845], [12.565, 0.34, 9.17], [2.976, 1.093, 2.251], [12.448, 1.345, 12.496], [11.358, 6.094, 2.472], [3.983, 5.394, 4.092], [10.981, 11.503, 3.936], [11.985, 0.752, 5.51], [3.041, 4.216, 7.073], [10.974, 11.885, 12.071], [0.584, 12.556, 13.471], [2.75, 9.503, 7.437], [1.144, 3.546, 13.482], [4.171, 11.612, 0.841], [3.153, 0.707, 12.965], [13.229, 3.635, 7.515], [6.311, 2.264, 11.972], [2.358, 8.928, 4.021], [4.894, 9.41, 11.917], [2.638, 12.082, 10.163], [1.026, 12.717, 4.489], [8.961, 8.192, 11.764], [0.054, 5.645, 4.598], [12.31, 0.24, 1.959], [8.089, 4.682, 4.035], [5.477, 7.228, 9.302]]}}, "structure_relaxed_by_dft": {"cubic_cell_side_angstrom": 13.995, "positions_angstrom": {"Ge": [[0.062, 1.412, 10.742], [3.406, 13.36, 4.092], [2.497, 0.424, 10.62], [7.165, 13.012, 2.965], [9.69, 3.979, 11.936], [11.318, 10.822, 0.011], [13.46, 1.227, 7.302], [0.078, 0.778, 0.489], [5.9, 9.946, 13.905], [9.676, 8.712, 9.517], [13.552, 0.614, 3.881], [9.917, 7.02, 0.805], [10.436, 6.875, 6.068], [3.613, 3.108, 12.972], [3.108, 5.667, 1.967], [0.95, 5.848, 13.158], [0.073, 3.764, 9.865], [3.023, 10.934, 12.288], [8.563, 5.218, 13.792], [3.762, 4.43, 10.866], [8.617, 1.784, 11.736], [11.794, 3.666, 13.149], [2.123, 4.891, 9.125], [6.77, 6.329, 7.311], [9.133, 6.711, 8.183], [12.088, 9.457, 9.3], [8.91, 8.853, 2.272]], "Sb": [[9.236, 11.063, 6.303], [10.376, 4.662, 9.382], [5.872, 12.799, 6.66], [1.9, 7.74, 9.431], [5.093, 4.162, 0.955], [0.908, 9.206, 11.933], [5.638, 13.16, 12.966], [2.278, 6.489, 5.675], [6.22, 2.716, 4.705], [0.69, 4.468, 2.155], [5.126, 11.277, 3.432], [6.169, 13.374, 9.503], [0.129, 8.352, 0.643], [13.673, 11.147, 1.41], [10.415, 4.307, 5.268], [3.797, 0.915, 6.368], [9.192, 11.509, 1.734], [7.919, 0.344, 5.256], [11.521, 3.552, 1.953], [12.765, 8.271, 5.643], [9.196, 2.652, 7.657], [2.861, 8.344, 1.634], [11.232, 8.312, 12.899], [8.627, 8.561, 4.951], [8.913, 0.258, 9.553], [6.372, 4.815, 10.758], [1.453, 13.335, 7.085], [13.398, 11.422, 10.859], [5.826, 8.13, 5.451], [6.545, 0.846, 1.117], [8.61, 3.305, 1.733], [12.84, 5.535, 11.472], [5.145, 9.624, 7.914], [4.494, 1.728, 9.22], [6.464, 3.594, 7.487], [11.791, 9.342, 3.145], [6.186, 6.236, 13.258], [1.603, 2.449, 4.044]], "Se": [[7.761, 11.287, 13.306], [8.338, 10.529, 8.781], [13.317, 7.388, 8.732], [8.965, 0.807, 13.969], [3.036, 6.483, 12.076], [11.829, 10.448, 7.021], [6.344, 8.527, 1.762], [12.499, 0.272, 9.277], [3.105, 1.063, 2.392], [12.401, 1.356, 12.606], [11.525, 6.182, 2.322], [4.036, 5.34, 4.153], [10.847, 11.639, 3.962], [11.884, 0.714, 5.59], [2.787, 4.012, 7.071], [11.064, 11.997, 11.935], [0.607, 12.596, 13.327], [2.573, 9.587, 7.435], [1.3, 3.417, 13.471], [4.277, 11.589, 0.836], [3.208, 0.664, 12.977], [13.053, 3.559, 7.653], [6.298, 2.326, 11.851], [2.493, 8.896, 4.092], [4.985, 9.373, 11.819], [2.731, 12.084, 10.084], [0.91, 12.582, 4.532], [8.882, 8.222, 11.704], [0.071, 5.65, 4.569], [12.136, 0.154, 2.0], [8.088, 4.717, 4.097], [5.28, 7.146, 9.058]]}}, "run_times": ["melt and quench on a learned NEP in LAMMPS, and an anneal on PET-MAD-S 1.6, 6 runs (97 to 103 atoms): 1,210 to 2,367 s each on 4 vCPUs (AMD EPYC).", "r²SCAN+rVV10 relaxation in VASP, 6 runs (97 to 103 atoms): 770 to 1,383 s each on 16 vCPUs (AMD EPYC).", "r²SCAN response to a field in VASP, 3 runs (97 to 103 atoms): 2,400 to 4,786 s each on 16 vCPUs (AMD EPYC).", "r²SCAN+rVV10 force constants in VASP, 3 runs (97 to 103 atoms): 568 to 694 s each on 16 vCPUs (AMD EPYC).", "r²SCAN+rVV10 elastic constants in VASP, 6 runs (97 to 103 atoms): 624 to 983 s each on 16 vCPUs (AMD EPYC, Intel Xeon).", "HSE06 levels in VASP, 4 runs (97 to 103 atoms): 136 to 222 s each on 16 vCPUs (AMD EPYC).", "r²SCAN optical spectrum in VASP, 4 runs (97 to 103 atoms): 350 to 699 s each on 16 vCPUs (AMD EPYC).", "r²SCAN response to a field in VASP, with no result: 86 s on 16 vCPUs (AMD EPYC)."]}